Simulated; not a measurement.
{"formula": "YAgZn2", "space_group": "Cmcm", "property": "plasma frequency and Fermi velocity", "method": {"name": "r²SCAN", "program": "The DFT code and BoltzTraP2 26.3.1", "known_error": "In our tests on 28 metals, its plasma frequencies missed the measured ones by 13% in the median and were mostly too high, most of all in the magnets Fe and FeSn, at 1.7 and 2.6 times the measured."}, "notes": ["BoltzTraP2 interpolated the bands from 4202 irreducible k-points. The sums over the Fermi surface are at 300 K, without spin–orbit coupling. The plasma frequency is Drude's, unscreened. All electrons are taken to have one mean free path λ, which isn't calculated. Correlations that make electrons heavier are left out."], "structure": {"cell": {"a": 4.551, "b": 10.073, "c": 6.619}, "sites": [["Y", "4c", 0, 0.0952, 0.25], ["Ag", "4c", 0, 0.7979, 0.25], ["Zn", "8f", 0, 0.3813, 0.0606]], "relaxed_in": "r²SCAN", "starting_structure": "a calculated one from the Alexandria database"}, "values": {"plasma_frequency_eV": 4.69, "rms_fermi_velocity_1e5_m_per_s": 4.94, "resistivity_times_mean_free_path_1e-16_ohm_m2": 12.0, "lowest_plasma_frequency_eV": 4.0, "highest_plasma_frequency_eV": 5.45, "resistivity_times_mean_free_path_along_best_axis_1e-16_ohm_m2": 9.52, "resistivity_times_mean_free_path_along_worst_axis_1e-16_ohm_m2": 16.4}, "ground_state": {"method": "r²SCAN", "program": "dft", "energy_above_hull_meV_per_atom": 47, "magnetic_order": "none"}, "notes_on_the_results": {"notes": ["The plasma frequency is 5.45 eV along c, 4.51 along b and 4.00 along a, with a root mean square of 4.69. On their own k-mesh, these sums have 0.66 states per eV and atom at the Fermi level.", "The resistivity times λ is 9.52 × 10⁻¹⁶ Ω m² along c, 11.9 along b and 16.4 along a, with a harmonic mean of 12.0."]}, "run_times": {"this_property": ["r²SCAN single point with band energies (8 atoms, 288 k-points, bands at 90 k-points): 17 s on 4 vCPUs (AMD EPYC).", "r²SCAN single point with band energies, 12 runs (8 atoms, 288 k-points): from 11 s (bands at 240 k-points) to 20 s (bands at 1,050 k-points) on 16 vCPUs (AMD EPYC), summing to 3.1 min.", "BoltzTraP2, band interpolation and Boltzmann transport, 4 runs (8 atoms, 6 bands): from 7 s (90 irreducible k-points) to 21 s (1,540 irreducible k-points) on 4 vCPUs (AMD EPYC), summing to 45 s.", "BoltzTraP2, band interpolation and Boltzmann transport (8 atoms, 6 bands, 4,202 irreducible k-points): 76 s on 32 vCPUs (AMD EPYC).", "Together these used 94 vCPU-minutes."]}}